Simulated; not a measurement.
{"step": "(EtCp)* + O* → cyclo[C(CH2CH3)CCHCHCH]* + OH*", "abbreviations": {"EtCp": "ethylcyclopentadienyl, C7H9"}, "face": "Ru(10-15)", "about": "Part of a network of reactions for the thermal atomic layer deposition of Ru on itself. The slab was cut from the crystal at rev-vdW-DF2's lattice (a = 2.711, c = 4.276 Å), and is 7.2 Å thick, with its lowest 50% of atoms held. It has narrow (0001) terraces, between steps of both close-packed sorts. In rev-vdW-DF2's tests of this slab with Cl, CO and an adatom, a finer k-mesh than the energies' moved an energy of adsorption by up to 0.01 eV (0.6%), a wider cell (where the site was the same) by 0.01 eV (0.6%), and more held layers by 0.13 eV (7.0%), where the percentages are of those energies' mean size.", "method": "Plane-wave PAW DFT in our DFT code. rev-vdW-DF2 made the structures and vibrations, from starts that learned potentials proposed, and r²SCAN+rVV10, optB88-vdW and RPBE are single points on those structures. optB88-vdW is close kin to rev-vdW-DF2, so their agreement shows little, and RPBE has no dispersion, so it binds large fragments too weakly. A star marks what is adsorbed. Each fragment is alone in its cell on a clean face, where a film that grows is crowded and rough. Energies are electronic, with no zero-point energy unless they say so. The slab is Ru80, with its lowest 40 atoms held, in a cell of 1.35 nm² by 25 Å, with a dipole correction. Its k-mesh is 2×2 shifted for structures and 3×3 for energies, which are extrapolated from a Gaussian smearing of 0.2 eV. Each energy had a search for lower electronic states. rev-vdW-DF2's also tested for a magnet, and the other methods have spin only where it found one. Wavenumbers are with the slab held still, so by the reduced mass the stretch of a bond to one of its atoms is too low, by up to about half where that atom is much the lighter. Reactants and products are each at their lowest found, and apart, from runs that aren't among those timed here. Atoms count as bonded within 1.22 times the sum of their covalent radii plus 0.1 Å, and hollows of different stacking aren't told apart.", "search": "The learned potential PET-MAD began 18 scans and 40 guesses with the bonds half made, and refined the lowest, which it also tried at 24 other places. Another learned potential climbed from 32 copies of the lowest tops. DFT tried 4 of the lowest paths, and a lower one may exist. Moves between sites and conformers are taken to be faster than the step. One calculator jumped between all these structures, which is the likely cause of any warning on its trajectory's energy.", "known_errors": ["Against 15 barriers of small molecules on Ru, Rh, Ir and NiAl, derived from measurements (three are those of functionals that match molecular beams, one of them RPBE), the mean absolute error was 0.41 eV (46% of the mean size) in rev-vdW-DF2, 0.50 (55%) in r²SCAN+rVV10, 0.35 (39%) in optB88-vdW and 0.16 (18%) in RPBE. On average rev-vdW-DF2 put the 7 from the gas 0.56 eV (77%) too low, the 5 splittings on the surface 0.29 eV (31%) too low and the 3 recombinations 0.28 eV (22%) too high. In rev-vdW-DF2, 29 differences between them of over 0.2 eV (0.87 on average) were 58% off, and 86% had the right sign. So rev-vdW-DF2 missed our pass mark (0.2 eV and 25%, with differences under 50% off and 85% right in sign). RPBE met it. Trends between faces are barely tested. No measured case had a halogen, a precursor or a large ligand, or was on Mo or a silicide.", "A random 162 steps were searched again on PET-MAD alone, about three times as hard and from another seed. In rev-vdW-DF2 its top was over 0.1 eV lower (about 14% of a typical barrier) in 24, and that much higher in 11. Only 10 of the lower ones were converged saddles that lead to the products, and those were at most 0.5 eV lower.", "As a test of the program alone, VASP made r²SCAN+rVV10 single points on the same structures for 1099 steps of smaller fragments without spin. Its barriers differed from our DFT code's by a mean 0.004 eV (0.6% of their mean size), and by at most 0.03."], "outcome": "The top is a saddle that was converged on DFT's forces, with a negative curvature along its mode. DFT relaxations from its two sides gave the structures before and after it. Those could stop at 0.05 eV/Å, so either may be a shelf and no true minimum.", "top_above_the_reactants_eV": {"rev-vdW-DF2": 1.52, "r²SCAN+rVV10": 1.61, "optB88-vdW": 1.56, "RPBE": 1.69, "range": "0.17 eV, 11% of their mean size (0.09 eV without RPBE)"}, "reaction_energy_eV": {"rev-vdW-DF2": 0.16, "r²SCAN+rVV10": 0.02, "optB88-vdW": 0.27, "RPBE": 0.62, "range": "0.60 eV, 224% of their mean size (0.25 eV without RPBE)", "signs": "too near zero to tell"}, "rates": {"about": "By transition-state theory, at kT/h over the highest in free energy of the top and the two sides, with no tunnelling, diffusion or count of equivalent paths. Where two fragments meet, a constant is per site, and is to be multiplied by both coverages. The adsorbate's atoms vibrate harmonically on a rigid slab, with imaginary modes and those under 50 cm⁻¹ raised to that, which understates the entropy of what is loosely bound.", "°C": [200, 300, 400], "forward": {"rev-vdW-DF2_zero_point_change_to_the_top_eV": -0.18, "rev-vdW-DF2_prefactor_over_the_top_at_300_°C_per_s": "5.9e+12", "log10_rate_constant_per_s": {"rev-vdW-DF2": [-1.6, 0.9, 2.7], "r²SCAN+rVV10": [-2.6, 0.1, 2.1], "optB88-vdW": [-2.0, 0.6, 2.5], "RPBE": [-3.4, -0.6, 1.5], "range": [1.8, 1.5, 1.2], "range_without_RPBE": [1.0, 0.8, 0.6]}}, "backward": {"rev-vdW-DF2_zero_point_change_to_the_top_eV": -0.08, "rev-vdW-DF2_prefactor_over_the_top_at_300_°C_per_s": "6.6e+12", "log10_rate_constant_per_s": {"rev-vdW-DF2": [-0.8, 1.6, 3.2], "r²SCAN+rVV10": [-3.3, -0.5, 1.5], "optB88-vdW": [0.0, 2.2, 3.8], "RPBE": [2.3, 4.1, 5.4], "range": [5.6, 4.6, 3.9], "range_without_RPBE": [3.3, 2.7, 2.3]}}}, "in_rev-vdW-DF2": {"apart": {"(EtCp)*": "C to 1 Ru (×4); C to 2 Ru", "O*": "O to 2 Ru", "cyclo[C(CH2CH3)CCHCHCH]*": "C to 2 Ru (×2); C to 3 Ru; C to 1 Ru (×2)", "OH*": "O to 2 Ru"}, "along_the_path": {"before": {"eV_against_the_top_on_the_structures_mesh": -1.46, "parting_C9–H10_Å": 1.09, "forming_H10–O17_Å": 2.73, "bonded": "C to 1 Ru (×4); C to 2 Ru; O to 2 Ru"}, "top": {"eV_against_the_top_on_the_structures_mesh": 0.0, "parting_C9–H10_Å": 1.53, "forming_H10–O17_Å": 1.17, "bonded": "C to 1 Ru (×4); C to 2 Ru; O to 2 Ru"}, "after": {"eV_against_the_top_on_the_structures_mesh": -0.42, "parting_C9–H10_Å": 2.89, "forming_H10–O17_Å": 0.98, "bonded": "C to 1 Ru (×3); C to 3 Ru; O to 2 Ru"}}, "at_the_top": {"bonds_to_the_slab_Å": {"C8–Ru(s)": [2.13], "C9–Ru(s)": [2.38, 2.45], "C11–Ru(s)": [2.19], "C13–Ru(s)": [2.22], "C15–Ru(s)": [2.4], "O17–Ru(s)": [1.99, 2.05]}, "own_bonds_Å": {"C1–C5": 1.54, "C5–C8": 1.51, "C8–C9": 1.49, "C9–C11": 1.46, "C11–C13": 1.47, "C8–C15": 1.45, "C13–C15": 1.45, "H10–O17": 1.17}, "bader_charge_e": -1.17, "bader_charges_e": {"C1": 0.03, "C5": 0.04, "C8": -0.11, "C9": -0.36, "C11": -0.14, "C13": -0.14, "C15": -0.14, "O17": -0.98}, "work_function_eV": {"clean": 4.87, "with_it": 4.43}, "d_band_centre_of_the_bonded_atoms_when_clean_eV": -1.41, "largest_move_of_a_slab_atom_Å": 0.11, "wavenumbers_cm-1": "1136i 50 67 127 137 157 208 225 254 293 317 359 393 475 506 577 585 660 709 752 765 786 826 858 941 952 966 1004 1020 1063 1099 1155 1184 1243 1261 1277 1290 1304 1344 1356 1378 1437 1445 2516 2945 2961 3014 3025 3030 3053 3098", "structure_Å": "C1 0.00 0.00 3.63; H2 -0.29 0.78 4.36; H3 1.06 0.14 3.39; H4 -0.13 -0.98 4.11; C5 -0.87 0.12 2.37; H6 -0.51 -0.73 1.70; H7 -1.93 -0.06 2.61; C8 -0.71 1.45 1.68; C9 0.59 1.94 1.11; H10 2.10 1.78 1.21; C11 0.53 3.39 1.25; H12 1.41 4.02 1.37; C13 -0.80 3.81 1.75; H14 -0.93 4.70 2.36; C15 -1.54 2.59 1.97; H16 -2.47 2.54 2.56; O17 3.26 2.00 1.23; Ru(s) -1.78 1.53 -0.17; Ru(s) 0.61 0.48 -0.86; Ru(s) 0.27 3.14 -0.92; Ru(s) -1.97 4.23 -0.10; Ru(s) 4.27 0.76 0.05; Ru(s) 3.95 3.54 0.07"}}, "run_times": ["a search for a fragment's poses with the learned potential PET-MAD (96 atoms): 765 s on 16 vCPUs (AMD EPYC).", "a search for a step's saddles with the learned potential PET-MAD (97 atoms): 1,286 s on 16 vCPUs (Intel Xeon).", "rev-vdW-DF2 search for a saddle and its ends in our DFT code, with the learned potential PET-MAD choosing the steps, 2 runs (97 atoms): 690 to 1,986 s each on 16 vCPUs (AMD EPYC, Intel Xeon).", "rev-vdW-DF2 relaxation of a slab in our DFT code (80 atoms): 45 s on 16 vCPUs (AMD EPYC).", "rev-vdW-DF2 single point on a slab in our DFT code, with a search for lower electronic states, 3 runs (80 to 97 atoms): 31 to 686 s each on 16 vCPUs (AMD EPYC).", "r²SCAN+rVV10 single point on a slab in our DFT code, with a search for lower electronic states, 2 runs (80 to 97 atoms): 170 to 823 s each on 16 vCPUs (AMD EPYC, Intel Xeon).", "optB88-vdW single point on a slab in our DFT code, with a search for lower electronic states, 2 runs (80 to 97 atoms): 45 to 86 s each on 16 vCPUs (AMD EPYC).", "RPBE single point on a slab in our DFT code, with a search for lower electronic states, 2 runs (80 to 97 atoms): 39 to 77 s each on 16 vCPUs (AMD EPYC, Intel Xeon).", "searches for saddles and their ends with a learned potential, and not DFT (97 atoms): 24 s on one shared H100.", "rev-vdW-DF2 force constants of an adsorbate by finite differences in our DFT code, 3 runs (97 atoms): 1,128 to 1,569 s each on 16 vCPUs (Intel Xeon)."]}